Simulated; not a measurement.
{"material": "amorphous SiO₂/largely crystalline HfO₂ with an oxide layer of 50% Be and 50% Nb", "family": "dipole layers between amorphous silica and largely crystalline hafnia", "design": {"dopant": "Nb", "codopant": "Be", "share": 50}, "added_cations_1e14_per_cm2": {"Be": 3.63, "Nb": 3.63}, "method": "Learned potentials made this structure. NEP89 quenched the two films, and PET-MAD relaxed them, and then, with every mass set to 25 u, melted the middle of the stack at 5000 K, held it at 3200 K for 4.5 ps, cooled it to 1400 K in 9 ps and then to 100 K, and relaxed it. r²SCAN at 500 eV (PAW, Γ point, dipole correction) then relaxed it for up to 12 steps, towards 0.12 eV/Å. Atoms tagged 0 stayed where the potentials put them, and those tagged 2 moved as one body. The undoped stacks' and crystalline oxides' values were calculated beforehand in the DFT code, with the same PAW files. A threshold shift is the vacuum step of a blank, which is the same stack with a layer of HfO₂, less this stack's.", "check_against_measurements": "This method missed its check: for six elements, differences between mean shifts were 0.32 V off, where 0.25 was allowed and predicting no change gives 0.44. That supports a large change's direction, and not its size. The other quantities are unchecked. No measured shift was compared for Be. No measured shift was compared for Nb.", "limits": "There is no silicon channel, gate metal or fixed charge, and the layer was put at the interface by hand. The potentials have no explicit long-range electrostatics. PET-MAD's energies favour large dipoles more than r²SCAN's do, so it probably exaggerates differences between layers. The slab's free faces can set its gap. The melt's height is fixed by an assumed volume for each oxide, which the added thickness mostly repeats.", "note": "This is one small glass. Its step scatters from glass to glass by 0.6 to 1.2 V, depending on the layer, so only the mean of many is a prediction. A state's shares are as the DFT code divides it among the atoms, and another division would give other shares.", "zero_of_the_shifts": "The blank only adds HfO₂ to HfO₂, which should shift nothing, yet its vacuum step lies 0.26 ± 0.05 V from that of the stack with no layer, for an unknown cause. So the zero of these shifts is unsure by about that much, and those from the blank were mostly more negative than the measured ones. This layer's mean shift is negative from the blank and positive from the stack with no layer, so the calculation doesn't show which way it moves a threshold.", "threshold_shift_of_all_cells_V": {"mean": -0.103, "standard_error": 0.074, "cells": 126, "mean_from_the_stack_with_no_layer": 0.166}, "r2SCAN": {"vacuum_step_hafnia_less_silica_eV": -1.565, "slab_gap_eV": 2.711, "highest_filled_state_shares": {"O": 0.94, "Si": 0.04, "Hf": 0.0, "Be": 0.01, "Nb": 0.0}, "lowest_empty_state_shares": {"O": 0.33, "Si": 0.01, "Hf": 0.09, "Be": 0.0, "Nb": 0.57}, "threshold_shift_V": -0.293, "largest_force_left_eV_per_angstrom": 0.116, "dopants": {"Be": {"effective_coordination_number": 3.53, "oxygen_bond_angstrom": 1.624, "share_of_its_oxygens_on_Si": 0.57, "share_of_its_oxygens_on_Hf": 0.5}, "Nb": {"effective_coordination_number": 4.37, "oxygen_bond_angstrom": 1.906, "share_of_its_oxygens_on_Si": 0.26, "share_of_its_oxygens_on_Hf": 0.79}}, "Si_O_Si_bridges": 39, "oxygens_on_one_Si": 17, "O_O_bonds": 0}, "structure_from_the_learned_potentials": {"cell_angstrom": [10.5, 10.5, 29.0], "elements": "O O Si O Si O O O O O Si Si O O O O O O O Si O O Si O O O O O Si O O O O Si O Si O Si O O Si O O O Si O O O Si O Si Si Si Si Si O O O O O O O O O Si Si Si Si O Si O Si Hf O O O Hf Hf O O O O O O Hf Hf O O O O O O O O O O O O O O O Hf Hf O O Hf Hf O O Hf Hf O O O Hf O O Hf Hf Hf O Hf O O O O O Hf O O Hf Hf O Hf O O O O Hf Hf O O Hf Hf O O Be Be O O O O Be O O O O O Nb O O O Nb Nb Be Nb", "tags": "0001001101111000001110110011010100000101011001001011111111001111100000001122122121212221211112212222221121111222212211221121211222112111121211121111111111111111111111", "positions_angstrom": [[3.497, 2.172, 6.396], [4.709, 10.22, 8.723], [0.591, 2.062, 8.758], [7.232, 2.419, 9.532], [2.102, 1.363, 6.406], [1.678, 7.81, 5.298], [0.79, 1.893, 10.324], [2.675, 3.518, 10.764], [9.574, 1.588, 8.414], [8.673, 0.377, 10.57], [6.721, 3.956, 9.931], [9.762, 3.883, 13.411], [5.298, 3.871, 10.796], [1.025, 2.388, 5.741], [9.637, 4.157, 6.489], [4.038, 8.484, 5.95], [7.383, 0.137, 8.365], [5.687, 0.768, 6.556], [5.114, 7.985, 10.747], [3.868, 4.484, 11.339], [9.656, 6.377, 10.731], [10.448, 8.305, 9.031], [4.404, 1.03, 9.546], [7.874, 4.523, 10.788], [1.365, 6.654, 7.679], [8.922, 6.267, 8.11], [8.144, 8.298, 9.897], [2.42, 7.989, 9.933], [2.509, 8.99, 6.056], [9.679, 8.96, 12.1], [2.26, 10.498, 5.531], [3.787, 0.867, 10.933], [4.19, 7.248, 8.327], [8.236, 1.189, 9.233], [9.948, 6.637, 5.764], [6.011, 10.142, 7.697], [7.526, 5.428, 6.069], [3.901, 7.295, 9.922], [5.747, 3.474, 6.471], [0.965, 6.009, 16.038], [4.978, 2.168, 7.011], [7.228, 6.767, 12.239], [0.272, 3.682, 12.147], [4.911, 2.234, 8.654], [9.001, 5.64, 6.618], [7.012, 9.363, 11.927], [5.216, 6.1, 6.431], [1.629, 1.094, 7.955], [1.434, 2.784, 11.504], [0.963, 3.523, 8.118], [6.17, 7.974, 11.999], [9.29, 7.199, 9.429], [2.854, 2.167, 16.241], [3.527, 1.108, 12.6], [8.422, 9.37, 11.104], [3.716, 5.838, 10.494], [3.441, 4.763, 12.882], [2.06, 1.827, 12.645], [6.573, 4.87, 8.524], [2.074, 9.091, 7.609], [9.384, 0.42, 15.1], [6.775, 1.038, 14.561], [8.816, 2.607, 13.725], [4.735, 1.962, 13.104], [8.241, 1.541, 14.812], [6.244, 4.941, 6.917], [4.938, 7.596, 6.959], [1.471, 7.997, 8.604], [6.199, 8.6, 7.231], [1.042, 6.544, 6.08], [1.518, 5.007, 5.796], [0.704, 3.779, 6.516], [2.434, 8.851, 19.041], [1.596, 1.122, 15.909], [6.357, 6.579, 21.886], [9.857, 4.056, 21.697], [7.945, 1.362, 18.278], [8.106, 5.463, 22.179], [8.102, 9.342, 23.632], [8.387, 2.966, 19.535], [6.356, 4.054, 21.695], [3.842, 6.141, 15.363], [2.856, 6.578, 21.888], [1.83, 9.417, 17.222], [4.606, 5.464, 22.178], [1.105, 0.216, 22.164], [8.109, 6.904, 23.699], [0.236, 4.212, 17.684], [9.855, 1.335, 21.878], [1.167, 6.696, 13.332], [7.563, 8.111, 19.362], [7.873, 0.31, 20.037], [2.949, 6.759, 18.143], [4.604, 9.343, 23.636], [4.606, 6.903, 23.702], [0.759, 5.424, 19.995], [6.353, 9.307, 21.683], [4.604, 4.09, 23.648], [9.856, 6.581, 21.877], [4.604, 1.648, 23.693], [9.856, 9.31, 21.681], [6.357, 8.053, 23.269], [6.72, 4.256, 19.553], [6.185, 7.62, 16.863], [2.856, 9.304, 21.682], [2.225, 5.145, 14.477], [9.277, 7.363, 19.831], [1.722, 0.05, 19.789], [8.226, 5.531, 20.105], [1.105, 5.464, 22.177], [9.856, 8.051, 23.264], [1.107, 4.09, 23.649], [1.105, 1.647, 23.695], [9.354, 8.766, 16.74], [2.856, 8.053, 23.27], [2.855, 1.33, 21.877], [4.218, 8.823, 15.826], [8.175, 7.027, 16.452], [9.856, 2.797, 23.277], [6.356, 2.796, 23.275], [6.816, 6.23, 14.919], [10.279, 3.701, 19.601], [8.104, 4.089, 23.651], [0.291, 4.111, 14.655], [2.854, 4.054, 21.694], [9.46, 6.585, 18.024], [4.548, 8.421, 19.253], [4.604, 0.214, 22.163], [1.101, 6.902, 23.699], [6.355, 1.331, 21.881], [2.857, 10.063, 15.204], [2.865, 1.631, 19.672], [8.105, 1.648, 23.697], [1.018, 6.119, 18.01], [8.944, 7.414, 14.494], [4.581, 0.488, 20.048], [6.414, 2.917, 18.023], [1.104, 9.342, 23.635], [4.913, 6.703, 18.364], [8.105, 0.217, 22.163], [1.183, 2.545, 20.09], [4.996, 5.392, 19.879], [6.251, 9.656, 19.491], [2.856, 2.796, 23.273], [6.576, 5.379, 17.779], [3.295, 10.175, 13.289], [10.345, 4.687, 16.099], [7.844, 6.281, 13.649], [0.736, 7.9, 19.315], [9.86, 0.79, 17.853], [5.871, 3.432, 15.178], [4.041, 1.255, 15.536], [8.53, 5.647, 11.519], [8.209, 2.371, 16.309], [8.706, 5.01, 16.09], [5.244, 7.969, 13.349], [0.94, 9.19, 14.701], [2.737, 3.618, 15.615], [5.155, 7.362, 15.11], [6.598, 0.043, 17.804], [3.101, 2.209, 17.841], [8.864, 5.19, 13.097], [10.477, 8.032, 13.571], [10.469, 10.199, 16.509], [5.423, 1.841, 14.495], [7.028, 3.954, 16.397]]}, "structure_after_r2SCAN": {"cell_angstrom": [10.5, 10.5, 29.0], "elements": "O O Si O Si O O O O O Si Si O O O O O O O Si O O Si O O O O O Si O O O O Si O Si O Si O O Si O O O Si O O O Si O Si Si Si Si Si O O O O O O O O O Si Si Si Si O Si O Si Hf O O O Hf Hf O O O O O O Hf Hf O O O O O O O O O O O O O O O Hf Hf O O Hf Hf O O Hf Hf O O O Hf O O Hf Hf Hf O Hf O O O O O Hf O O Hf Hf O Hf O O O O Hf Hf O O Hf Hf O O Be Be O O O O Be O O O O O Nb O O O Nb Nb Be Nb", "tags": "0001001101111000001110110011010100000101011001001011111111001111100000001122122121212221211112212222221121111222212211221121211222112111121211121111111111111111111111", "positions_angstrom": [[3.497, 2.172, 6.396], [4.709, 10.22, 8.723], [0.591, 2.062, 8.758], [7.257, 2.435, 9.524], [2.102, 1.363, 6.406], [1.678, 7.81, 5.298], [0.784, 1.91, 10.328], [2.753, 3.45, 10.745], [9.574, 1.588, 8.414], [8.676, 0.387, 10.572], [6.754, 3.967, 9.925], [9.876, 3.972, 13.373], [5.338, 3.885, 10.777], [1.025, 2.388, 5.741], [9.637, 4.157, 6.489], [4.038, 8.484, 5.95], [7.383, 0.137, 8.365], [5.687, 0.768, 6.556], [5.135, 7.913, 10.74], [3.903, 4.478, 11.286], [9.664, 6.387, 10.716], [10.448, 8.305, 9.031], [4.386, 1.029, 9.533], [7.881, 4.541, 10.814], [1.365, 6.654, 7.679], [8.922, 6.267, 8.11], [8.144, 8.303, 9.884], [2.426, 7.992, 9.931], [2.509, 8.99, 6.056], [9.689, 8.98, 12.087], [2.26, 10.498, 5.531], [3.81, 0.832, 10.93], [4.19, 7.248, 8.327], [8.236, 1.189, 9.233], [9.948, 6.637, 5.764], [6.011, 10.142, 7.697], [7.526, 5.428, 6.069], [3.893, 7.274, 9.909], [5.747, 3.474, 6.471], [1.11, 6.158, 15.967], [4.978, 2.168, 7.011], [7.269, 6.773, 12.259], [0.404, 3.778, 12.126], [4.911, 2.234, 8.654], [9.001, 5.64, 6.618], [7.017, 9.363, 11.898], [5.216, 6.1, 6.431], [1.629, 1.094, 7.955], [1.484, 2.779, 11.49], [0.963, 3.523, 8.118], [6.203, 7.959, 11.97], [9.292, 7.202, 9.416], [2.938, 2.246, 16.144], [3.56, 1.116, 12.576], [8.432, 9.376, 11.088], [3.68, 5.794, 10.404], [3.49, 4.821, 12.817], [2.074, 1.8, 12.629], [6.573, 4.87, 8.524], [2.074, 9.091, 7.609], [9.437, 0.561, 15.027], [6.847, 1.146, 14.441], [8.917, 2.695, 13.607], [4.739, 2.023, 13.056], [8.297, 1.68, 14.713], [6.244, 4.941, 6.917], [4.938, 7.596, 6.959], [1.471, 7.997, 8.604], [6.199, 8.6, 7.231], [1.042, 6.544, 6.08], [1.518, 5.007, 5.796], [0.704, 3.779, 6.516], [2.586, 9.07, 18.961], [1.661, 1.229, 15.828], [6.538, 6.837, 21.801], [10.038, 4.314, 21.611], [8.056, 1.649, 18.16], [8.288, 5.722, 22.093], [8.284, 9.601, 23.547], [8.548, 3.234, 19.422], [6.538, 4.313, 21.609], [3.968, 6.137, 15.338], [3.038, 6.836, 21.802], [1.901, 9.565, 17.157], [4.787, 5.723, 22.093], [1.286, 0.474, 22.079], [8.291, 7.162, 23.613], [0.438, 4.392, 17.63], [10.037, 1.594, 21.793], [1.208, 6.793, 13.286], [7.748, 8.362, 19.216], [8.016, 0.595, 19.935], [3.11, 6.971, 18.102], [4.785, 9.602, 23.551], [4.788, 7.161, 23.616], [0.942, 5.64, 19.919], [6.535, 9.565, 21.597], [4.786, 4.348, 23.562], [10.038, 6.84, 21.791], [4.786, 1.906, 23.608], [10.038, 9.568, 21.595], [6.538, 8.312, 23.183], [6.913, 4.538, 19.454], [6.305, 7.836, 16.735], [3.038, 9.563, 21.597], [2.31, 5.229, 14.411], [9.459, 7.617, 19.752], [1.906, 0.284, 19.693], [8.406, 5.802, 20.03], [1.286, 5.722, 22.092], [10.038, 8.31, 23.178], [1.288, 4.348, 23.564], [1.287, 1.906, 23.61], [9.441, 8.924, 16.687], [3.038, 8.311, 23.184], [3.037, 1.589, 21.791], [4.181, 8.78, 15.803], [8.286, 7.152, 16.482], [10.038, 3.056, 23.191], [6.537, 3.055, 23.189], [6.888, 6.139, 14.97], [10.458, 3.912, 19.543], [8.286, 4.348, 23.565], [0.378, 4.207, 14.635], [3.036, 4.312, 21.608], [9.662, 6.789, 17.974], [4.718, 8.672, 19.166], [4.786, 0.473, 22.077], [1.283, 7.161, 23.613], [6.537, 1.589, 21.795], [2.913, 10.117, 15.18], [3.039, 1.865, 19.596], [8.287, 1.906, 23.611], [1.187, 6.315, 17.937], [8.962, 7.483, 14.49], [4.77, 0.747, 19.97], [6.543, 3.222, 17.923], [1.286, 9.601, 23.55], [5.066, 6.959, 18.296], [8.287, 0.476, 22.078], [1.367, 2.775, 20.05], [5.175, 5.651, 19.801], [6.432, 9.918, 19.397], [3.037, 3.055, 23.187], [6.796, 5.671, 17.705], [3.362, 10.181, 13.273], [10.485, 4.838, 16.07], [7.92, 6.311, 13.671], [0.914, 8.12, 19.285], [9.945, 0.998, 17.756], [5.929, 3.5, 15.113], [4.118, 1.295, 15.485], [8.545, 5.68, 11.517], [8.262, 2.575, 16.157], [8.875, 5.162, 16.098], [5.285, 7.984, 13.325], [0.971, 9.296, 14.648], [2.83, 3.681, 15.489], [5.229, 7.405, 15.081], [6.711, 0.32, 17.712], [3.205, 2.357, 17.735], [8.96, 5.268, 13.089], [10.507, 8.102, 13.566], [10.53, 10.376, 16.43], [5.494, 1.94, 14.415], [7.094, 4.203, 16.237]]}, "run_times": ["melt and quench of 2 cells with the learned potential PET-MAD, 64 runs (166 atoms): 3,505 to 8,430 s each on 4 vCPUs (AMD EPYC).", "r²SCAN relaxation, 128 runs (166 atoms): 115 to 928 s each on 16 vCPUs (AMD EPYC, Intel Xeon).", "HSE06 single point, 4 runs (166 atoms): 408 to 660 s each on 16 vCPUs (AMD EPYC, Intel Xeon)."]}